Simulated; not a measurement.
{"formula": "GdMo2SbO9", "space_group": "C2/c", "property": "magnetic ground state among collinear orders", "method": {"name": "r²SCAN", "program": "dft", "known_error": "On compounds whose moments are Gd's in our tests, it told rightly whether a magnet has a net moment or is an antiferromagnet in 74 of 88, and gave a net moment to 14 of the 68 antiferromagnets. Its competing phases and elements may have used any of our builds. Put on one zero, their energies agreed within 0.13 meV per atom in nine of ten, but about one magnetic run in fifty ended in another state."}, "notes": ["The moments are spins alone, and a site's is that within a sphere whose radius is about 0.4 of its atom's shortest bond.", "A label such as Gd1 counts that element's sites, in the structure's order.", "The values with spin–orbit coupling rest on a further run, with no atom moved and the spins started along c. All the others leave it out.", "In a wide-gap oxide of Ti, V, Nb, Ta, Mo or W, the gap in r²SCAN is typically 0 to 15% below the measured edge of absorption, by our tests."], "caution": "Some of these results are doubtful; see the notes after them.", "structure": {"cell": {"a": 12.985, "b": 14.243, "c": 10.792, "beta": 123.8}, "sites": [["Gd", "4e", 0, 0.1252, 0.25], ["Gd", "4e", 0, 0.6725, 0.25], ["Mo", "8f", 0.1537, 0.1063, 0.0272], ["Mo", "8f", 0.2468, 0.1877, 0.6964], ["Sb", "8f", 0.1348, 0.4835, 0.5353], ["O", "8f", 0.0183, 0.4422, 0.6005], ["O", "8f", 0.0798, 0.0156, 0.8999], ["O", "8f", 0.0838, 0.213, 0.9367], ["O", "8f", 0.1197, 0.2625, 0.2757], ["O", "8f", 0.1371, 0.0876, 0.1771], ["O", "8f", 0.1404, 0.1638, 0.5075], ["O", "8f", 0.18, 0.2677, 0.7559], ["O", "8f", 0.1886, 0.4083, 0.9248], ["O", "8f", 0.2105, 0.4221, 0.1998]], "relaxed_in": "r²SCAN", "starting_structure": "a calculated one from the Materials Project"}, "values": {"magnetic_order": "ferromagnetic", "kind_of_order_is_decided_in_this_method": false, "net_moment_μB_per_formula_unit": 7.0, "magnetisation_T": 0.39, "site_moments_μB": {"Gd1": 6.89, "Gd2": 6.88}, "with_spin_orbit": {"sizes_of_spin_moments_μB": {"Gd": 6.86}, "net_spin_moment_μB_per_formula_unit": 6.97}, "without_it_on_the_same_k_points": {"sizes_of_spin_moments_μB": {"Gd": 6.89}, "net_spin_moment_μB_per_formula_unit": 7.0}}, "ground_state": {"method": "r²SCAN", "program": "dft", "energy_above_hull_meV_per_atom": 0}, "notes_on_the_results": {"notes": ["The lowest orders that were compared lie within 1 meV per magnetic atom of each other, so in this method the crystal would order only below about 10 K, if at all, unless other pairs of spins couple more strongly.", "The magnetic order is undecided, since the lowest states are too close to rank with confidence. One of them has opposed spins and no net moment, and the values are for another.", "This is the lowest state found from 22 collinear starts. With the full k-points, and relaxed only where that promised a gain, the best other state, in which the share of pairs that are opposed is all of Gd2–Gd2 at 6.10 Å, all of Gd1–Gd2 at 6.12 Å and none at 6.45 Å, lies within 0.1 meV per Gd of it."]}}